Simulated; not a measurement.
{"formula": "Bi12SiO20", "space_group": "I23", "property": "the band gap in LAK, TASK, mTASK or HLE17, semilocal stand-ins for a hybrid", "method": {"name": "a meta-GGA made for gaps, starting from the crystal as relaxed in r²SCAN", "program": "VASP 6.6.1", "settings": {"functional": "TASK"}, "run_in": "TASK", "in_general": "Each meta-GGA is self-consistent on the ground state's structure and magnetic order, without spin–orbit coupling. Against measured gaps, our mean signed errors for s–p semiconductors and for insulators over 4.5 eV were: TASK +0.1 and −0.5 eV, mTASK +0.4 and +0.5, LAK −0.2 and −2.4, HLE17 −0.3 and −1.7, and r²SCAN −0.6 and −2.5. All were low for oxides with empty d shells, and TASK averaged −0.7 in oxides and fluorides. VASP gives the levels, and our own scripts find the band edges. Any check in GPAW calls Libxc through a wrapper of our own for LAK and HLE17, and makes some of its PAW files afresh.", "caveats": ["With Tl, Pb or Bi, TASK's gaps lay 0.9 eV over the measured ones on average in our 15 tests, partly for want of spin–orbit coupling."]}, "notes": ["With Tl, Pb or Bi, TASK's gaps lay 0.9 eV over the measured ones on average in our 15 tests, partly for want of spin–orbit coupling."], "structure": {"cell": {"a": 10.147}, "sites": [["Bi", "24f", 0.0162, 0.1759, 0.3178], ["Si", "2a", 0, 0, 0], ["O", "8c", 0.1972, 0.1972, 0.1972], ["O", "8c", 0.4061, 0.4061, 0.4061], ["O", "24f", 0.0136, 0.3667, 0.7503]], "relaxed_in": "r²SCAN", "starting_structure": "a measured one from the Crystallography Open Database"}, "values": {"band_gap_in_TASK_in_eV": 3.81, "excess_of_the_least_direct_gap_over_the_band_gap_in_TASK_in_eV": 0.29}, "notes_on_the_results": {"notes": ["Band gap in TASK, by VASP, on the structure that r²SCAN gave: 3.81 eV, indirect, from Γ to H. The least direct gap is 4.10 eV, at a point near k = (0.6, 0, 0). Here k is in the reciprocal axes of the conventional cell.", "Band gap in r²SCAN itself, by our DFT code in the ground state: 2.91 eV, indirect, from Γ to H."]}, "run_times": {"this_calculation": ["VASP, TASK ground state and band-edge search (33 atoms, 3×3×3 k-mesh): 31 min on 16 vCPUs (AMD EPYC)."]}}